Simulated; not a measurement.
{"property": "core-level binding energies and their shifts (XPS)", "surface": "amorphous SiO₂ with 4.1 OH per nm²", "species": "What this step leaves on the surface.", "step": "Later ligand exchange, on amorphous SiO₂ with 4.1 OH per nm²: first BCl₃ binds at O–H and loses Cl as HCl; and in this step the grafted group loses Cl as HCl to another O–H", "equation": "O–H* + O–BCl₂* → (O)₂BCl* + HCl", "notation": "A star marks what is bound to the surface. The atoms before a grafted atom count the surface's hydrogens that its ligands have taken, and it may be bonded to more.", "molecules": ["BCl₃, boron trichloride", "HCl, hydrogen chloride"], "structure_from": "r²SCAN+rVV10 in our DFT code relaxed it, after a search with a learned potential. In that functional the step's energy is -0.03 eV, where a negative one is downhill. That doesn't show that the step occurs, and the product may have lower forms.", "series": ["Core levels after a step on several surfaces: first BCl₃ binds at X–H and loses Cl as HCl; and in this step the grafted group loses Cl as HCl to another X–H, changing the surface", "Core levels after a step on amorphous SiO₂ with 4.1 OH per nm²: first MCl₃ binds at O–H and loses Cl as HCl; and in this step the grafted group loses Cl as HCl to another O–H, changing the central atom M", "Core levels after a step on amorphous SiO₂ with 4.1 OH per nm²: first BL₃ binds at O–H and loses L as HL; and in this step the grafted group loses L as HL to another O–H, changing the ligand L", "Core levels after a step on amorphous SiO₂ with 4.1 OH per nm²: BCl₃ loses one Cl after another, the first as it arrives from the gas, changing the number of ligands already lost"], "slab": "The slab was cut from a glass that the learned potential PET-MAD-S 1.6 quenched from the melt, and that r²SCAN+rVV10 relaxed to zero stress. Its lower part is held, and the cut bonds there are capped with H or OH. That potential chose which silanols to condense, and annealed the top, and r²SCAN+rVV10 then chose among several forms. Here its cell has 60 O, 29 Si, 10 H, B and Cl in all, on 1.45 nm², which makes 0.69 of the added species per nm². This is one patch of 1.5 nm² of one glass, whose sites differ from each other and from other patches'. It has strained small rings, and hollows about 5 Å deep. The clean face is metastable, as a rearranged form of a slab of 101 atoms lies about 1.6 eV lower in r²SCAN+rVV10.", "definition": "A binding energy is the energy that takes one electron out of that atom's core shell, with the other electrons relaxed and the nuclei held, as in the main line of an X-ray photoelectron spectrum (XPS). It counts from the clean face's vacuum level, with the substrate's own lines held where they are on the clean face, as spectra are aligned in practice. A measured spectrum counts from the sample's Fermi level, and so lies several eV lower, so it's the distances between the lines here, the substrate's included, that compare with one. A shift is this line less the other, so that a positive one is a higher binding energy. Its initial-state part is the change in the depth of the shell's Kohn–Sham level without a hole, and its final-state part is the rest, which is negative where the hole is better screened. Satellites, multiplets and vibrations are left out.", "method": "Plane-wave PAW DFT in VASP 6.6.1, in r²SCAN, HSE06 and PBEsol, all on that one structure, with a cutoff of 450 eV, real-space projectors, Gaussian smearing of 0.05 eV, the Γ point, and the Coulomb kernel cut off across the vacuum. The PAW files are O, Si_GW, H, B and Cl_GW. Each energy is the difference of two self-consistent total energies, with and without the hole (ΔSCF). The hole is spherical and has no spin, and the rest of the core is frozen. The runs have no spin. The electron leaves the slab. Our own classical correction turns the thin slab, with a hole in every cell, into a thick solid with one hole. It treats the hole as a charge in a layered dielectric (after Komsa and Pasquarello, Phys. Rev. Lett. 110, 095505, 2013), whose permittivity is the slab's own answer to a field in r²SCAN. With a hole the bands' fillings are held, with few or no empty bands, so VASP's warnings of too few bands and of their order are expected. The energy is minimised until a step gains under 3 meV, or for at most 16 steps (twice, if those still gain over 30), in PBEsol from the ground state's orbitals, and then in each other functional from the last one's. That aims at the state which grows out of the ground state, though where the hole pulls an empty level down, electrons can drift into it. Charges are Bader's, from critic2, and count the hole's own. They're only a rough guide to a shift, since a hole makes its atom's basin swell, and the border between two atoms of one element moves easily. So a species' gain of Bader electrons overstates what the hole draws from the slab, most of all where its atom is bonded to the surface. A bond here is a distance within about 0.4 Å of the sum of two covalent radii.", "scale": "The calculation gives only differences, so each functional is made to match one measured line of each element, which no shift depends on: B 1s at 199.98 eV in BCl3 gas (as given by Beach, 1985); Cl 2p3/2 at 207.39 eV in HCl gas (as given by Beach, 1985); O 1s at 539.9 eV in H2O gas (as given by Ozaki et al., 2016); Si 2p3/2 at 107.1 eV in SiH4 gas (our estimate from the 107.3 eV that Ozaki et al., 2016 give for Si 2p, which we take for the doublet's centre).", "known_errors": "Our lab check was on OH, water and small molecules on oxides, half of them on TiO₂. r²SCAN missed 14 measured shifts between two lines of one element in one sample by 0.30 eV on average, or 11% of their mean size (HSE06 by 0.31 eV and PBEsol by 0.29 eV), and by 1.1 at most, and had the right sign in 14 of the 14 of 0.2 eV or more. It missed 4 distances between lines of unlike elements by 0.34 eV on average, or 0.16% (HSE06 by 0.26 eV and PBEsol by 0.53 eV), and by 0.5 at most. That met our own marks. It had no case like this one, with such a species on this sort of substrate, so these values' errors may be larger. On the molecules by which we chose the PAW files, r²SCAN's shifts differed on average from those of all-electron PySCF, whose whole core relaxes, by 0.10 eV for B (3%; 5 molecules; 0.12 eV in the final-state part alone), 0.09 eV for Cl (3%; 7 molecules; 0.03 eV in the final-state part alone), 0.03 eV for O (2%; 8 molecules; 0.05 eV in the final-state part alone) and 0.18 eV for Si (7%; 6 molecules; 0.11 eV in the final-state part alone). In tests on a few insulators and semiconductors, a line moved by 0.03 eV on average and 0.16 at most with the holes twice as far apart, at the same coverage (21 holes, in PBEsol); by 0.03 eV on average and 0.10 at most with a thicker slab (9 holes, in PBEsol); by 0.01 eV on average and 0.08 at most with a finer k-mesh (15 holes, in PBEsol); by 0.03 eV on average and 0.13 at most with a cutoff of 600 eV and exact projectors (9 holes, in r²SCAN). Between our thin slabs of one compound, the distance of the substrate's own lines from each other varies by up to about 0.4 eV (0.7 in SrTiO₃). No shift of a surface species from a free molecule was checked against measurements, and such a one also has the error of the face's vacuum level. The lines are for this coverage, and include the field of the species in the other cells. In three PBEsol tests outside metals, a quarter of the coverage moved a line by 0.14 to 0.37 eV, or 14 to 27% of the species' change to the vacuum level. A line also depends on its structure: bonds 0.02 Å shorter moved one molecule's Hf 4f by 0.22 eV.", "substrate": {"about": "Its own lines are of a hole on one atom near the clean slab's middle, which is only 5 Å under its outermost atoms, moved by their initial-state shifts to the mean of that element's atoms there.", "binding_energy_eV": {"Si 2p3/2": {"r²SCAN": 108.86, "HSE06": 108.91, "PBEsol": 108.59}, "O 1s": {"r²SCAN": 538.2, "HSE06": 538.17, "PBEsol": 538.16}}, "standard_deviation_of_those_atoms'_levels_in_r²SCAN_eV": {"Si": 0.18, "O": 0.16}, "electronic_permittivity_in_the_slab's_middle_in_r²SCAN": 2.3, "change_of_the_vacuum_level_from_the_clean_face's_in_r²SCAN_eV": 0.02}, "lines": [{"line": "B 1s", "atom": "B1", "which_is": "B in BCl, bonded to Cl, and to 2 O of the surface", "atoms_like_it_with_itself": 1, "bond_lengths_ang": {"Cl": [1.76], "surface O": [1.34, 1.35]}, "height_over_the_clean_face's_outermost_heavy_atom_ang": 0.2, "binding_energy_eV": {"r²SCAN": 199.15, "HSE06": 199.11, "PBEsol": 199.07}, "shifts": [{"from": "free BCl3's B bonded to 3 Cl", "eV": {"r²SCAN": -0.83, "HSE06": -0.87, "PBEsol": -0.91}, "initial-state_part_in_r²SCAN_eV": -0.77, "final-state_part_in_r²SCAN_eV": -0.06}], "in_r²SCAN": {"bader_charge_without_and_with_the_hole_e": [2.31, 1.72], "species'_gain_of_bader_electrons_with_the_hole": 0.8, "correction_for_the_hole's_images_already_included_eV": 2.4}}, {"line": "Cl 2p3/2", "atom": "Cl2", "which_is": "Cl in BCl, bonded to B", "atoms_like_it_with_itself": 1, "bond_lengths_ang": {"B": [1.76]}, "height_over_the_clean_face's_outermost_heavy_atom_ang": 1.8, "binding_energy_eV": {"r²SCAN": 205.8, "HSE06": 205.82, "PBEsol": 205.76}, "shifts": [{"from": "free BCl3's Cl bonded to B", "eV": {"r²SCAN": -1.08, "HSE06": -1.07, "PBEsol": -1.1}, "initial-state_part_in_r²SCAN_eV": -0.63, "final-state_part_in_r²SCAN_eV": -0.45}], "in_r²SCAN": {"bader_charge_without_and_with_the_hole_e": [-0.72, 0.08], "species'_gain_of_bader_electrons_with_the_hole": 0.18, "correction_for_the_hole's_images_already_included_eV": 2.52}}, {"line": "O 1s", "atom": "O3", "which_is": "surface O bonded to Si, and to B of the species", "atoms_like_it_with_itself": 2, "bond_lengths_ang": {"Si": [1.61], "species B": [1.34]}, "height_over_the_clean_face's_outermost_heavy_atom_ang": -0.8, "binding_energy_eV": {"r²SCAN": 538.44, "HSE06": 538.42, "PBEsol": 538.42}, "shifts": [{"from": "the substrate's own line", "eV": {"r²SCAN": 0.23, "HSE06": 0.25, "PBEsol": 0.26}, "initial-state_part_in_r²SCAN_eV": -0.03, "final-state_part_in_r²SCAN_eV": 0.26}], "in_r²SCAN": {"bader_charge_without_and_with_the_hole_e": [-1.61, -0.9], "range_of_the_like_atoms'_initial-state_shifts_from_this_one_eV": [0.0, 0.1], "correction_for_the_hole's_images_already_included_eV": 2.31}}], "agreement_of_the_functionals": {"shifts_whose_sign_they_agree_on": 3, "shifts_whose_sign_they_disagree_on": 0, "their_mean_span": "0.05 eV, or 7% of the shifts' mean size"}, "clean_face's_top_atoms'_binding_energies_in_r²SCAN_eV": ["O bonded to H and Si, 0.0 Å deep: 537.80", "O bonded to H and Si, 0.4 Å deep: 538.92", "O bonded to 2 Si, 2.8 Å deep: 538.15"], "structure": {"about": "In Å, with z along the outward normal. The atoms with lines are numbered, and the rest of the species and the slab's nearest atoms follow.", "cell_ang": [[12.048, 0.0, 0.0], [-0.184, 12.041, 0.0], [0.0, 0.0, 23.0]], "atoms": ["B1 0.00 0.00 0.00", "Cl2 -0.22 0.65 1.63", "O3 0.49 0.76 -0.99", "O -0.29 -1.30 -0.22", "Si 0.55 2.22 -1.68", "O 0.30 1.95 -3.27", "O -0.54 3.18 -1.01", "O 2.04 2.84 -1.51", "Si -0.23 -2.24 -1.54", "O -0.53 -1.33 -2.87", "O 3.88 1.10 -0.60", "H -0.59 4.13 -1.19", "Si 3.59 2.41 -1.52"]}, "run_times": ["the ground state of a slab in VASP, in PBEsol and then r²SCAN and then HSE06, with its answer to a field (101 atoms): 945 s on 16 vCPUs (AMD EPYC).", "a core hole of a slab in VASP, in PBEsol and then r²SCAN and then HSE06, 3 runs (101 atoms): 417 to 611 s each on 16 vCPUs (AMD EPYC, Intel Xeon)."]}